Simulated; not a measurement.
{"material": "amorphous Zr₅₉Si₂₆Al₁₅", "family": "amorphous metals", "design": {"base": "Zr", "second": "Si", "second_percent": 26, "third": "Al", "third_percent": 15, "fourth": null, "fourth_percent": 0}, "nominal_atomic_percent": {"Al": 15.0, "Si": 26.0, "Zr": 59.0}, "method": "One cell of this glass, which learned potentials quenched from the melt and DFT then relaxed. One cell's values scatter about the glass's. So fast a quench leaves more disorder than a real glass has, and the composition may really crystallise or unmix. VASP then calculated the cells in r²SCAN at one k-point, without spin. A cell counts as relaxed if no force is over 0.15 eV/Å. For the moduli, our DFT code relaxed the atoms of this cell further, to a tolerance of 0.01 eV/Å, in r²SCAN at one k-point, at VASP's volume and with spin treated as in VASP. No atom moved by more than 0.11 Å. Our DFT code then relaxed the atoms again under each of six strains, at ±1%. A cell gives no moduli if an atom then moves by over 0.15 Å. One k-point is coarse for a metal, so a finer mesh could move the moduli either way. The moduli are Voigt's averages, an upper bound. Neighbours are counted within the mean of their solid-angle shells, and their means are over the atoms. The mean bond length averages each kind of bond's median. The formation energy is from the elements' crystals and molecules, whose runs had their own cutoff and k-meshes, with no correction.", "check_against_measurements": {"summary": "Against measurements on amorphous metals, this method's mean error, and its root-mean-square error in a change, were: density 3% high and 9% (31 cases); Young's modulus 9% low and 17% (58 cases, and 2 with no value). Over amorphous materials of all sorts, they were 1% high and 2% for 50 bond lengths, and 1% high and 13% for 53 coordination numbers. No formation energy or thermal conductivity was compared. Magnetisations were compared almost only for alloys rich in Fe, Co and Ni. The spins start parallel, so a dilute alloy can keep a moment here and really be no ferromagnet, as Co₄₅Y₅₅ did, with 0.12 T. Moduli for which DFT relaxed the atoms under strain, as here, weren't compared with measurements. In those that were, a learned potential proposed how the atoms shift, which relaxes them less fully, and so gives stiffer values. So this record's method is probably further below measured moduli, on average, than that comparison shows.", "properties": {"density": {"bar": "missed, with an error in a change of 9%, against a bar of 5.5% and 80% for predicting no change", "least_change_taken_as_resolved": "10%"}, "Young's modulus": {"bar": "unchecked", "least_change_taken_as_resolved": "22%"}}}, "atoms_in_the_cell": {"Al": 16, "Si": 27, "Zr": 61}, "density_g_per_cm3": 5.507, "youngs_modulus_gpa": 126.27, "mean_coordination": 11.923, "mean_bond_length_angstrom": 3.034, "formation_energy_ev_per_atom": -0.529, "bulk_modulus_gpa": 113.02, "shear_modulus_gpa": 48.056, "failures": [], "structure_from_the_learned_potential": {"cubic_cell_side_angstrom": 12.677, "positions_angstrom": {"Al": [[1.149, 12.047, 10.884], [9.966, 5.82, 4.514], [10.245, 1.672, 6.691], [2.156, 10.336, 0.554], [5.269, 7.424, 2.258], [6.636, 9.71, 1.889], [9.492, 8.131, 10.941], [6.801, 4.342, 0.243], [1.262, 8.618, 2.673], [2.399, 9.447, 5.351], [6.424, 5.573, 8.702], [7.363, 2.005, 6.767], [10.914, 5.504, 9.289], [12.217, 3.394, 1.228], [1.016, 6.454, 10.877], [1.158, 10.321, 8.301]], "Si": [[9.752, 8.379, 5.37], [3.427, 1.259, 10.951], [6.043, 11.658, 3.704], [7.355, 2.534, 2.078], [5.898, 6.118, 11.223], [9.623, 11.86, 6.489], [5.86, 6.395, 4.628], [2.969, 5.275, 6.946], [4.164, 4.802, 0.032], [0.491, 7.683, 4.973], [0.796, 1.887, 3.587], [0.773, 1.945, 9.403], [7.803, 2.72, 9.303], [5.732, 0.409, 11.913], [9.962, 11.665, 2.635], [9.51, 12.268, 12.235], [9.079, 6.946, 8.658], [6.664, 9.387, 7.084], [6.726, 10.953, 8.907], [11.476, 3.986, 6.949], [0.727, 5.459, 0.495], [1.132, 11.838, 6.187], [4.753, 1.42, 6.718], [3.95, 8.522, 9.448], [10.155, 7.234, 1.5], [3.12, 1.26, 2.933], [10.198, 3.324, 12.146]], "Zr": [[9.197, 9.643, 8.058], [4.14, 10.401, 7.625], [2.279, 4.016, 2.265], [2.658, 0.137, 8.315], [7.818, 4.091, 4.476], [3.623, 5.895, 9.771], [11.235, 9.204, 3.253], [5.414, 4.632, 2.707], [7.274, 10.83, 11.518], [10.669, 2.782, 9.38], [9.269, 4.613, 1.761], [9.35, 9.757, 0.848], [8.904, 0.127, 9.091], [8.617, 0.922, 4.291], [11.877, 9.873, 6.231], [8.435, 5.068, 10.713], [11.906, 12.462, 8.258], [5.427, 9.175, 4.791], [1.323, 11.602, 3.254], [6.655, 8.243, 9.662], [7.997, 1.889, 11.854], [1.779, 9.141, 10.744], [4.734, 8.691, 12.239], [11.516, 12.661, 4.588], [12.343, 6.181, 2.753], [10.154, 1.487, 1.667], [2.785, 7.015, 0.786], [11.034, 10.648, 10.683], [0.752, 4.895, 5.337], [5.413, 3.43, 10.618], [7.722, 7.047, 6.38], [1.485, 1.062, 0.765], [8.439, 10.378, 4.435], [11.905, 8.215, 9.289], [3.059, 2.968, 5.241], [5.774, 0.768, 9.169], [4.729, 7.38, 7.078], [7.611, 7.189, 0.29], [8.066, 7.449, 3.221], [3.288, 2.957, 8.553], [1.686, 7.598, 7.558], [0.787, 4.694, 8.621], [3.78, 9.722, 2.795], [4.396, 11.996, 1.405], [12.312, 8.396, 0.144], [12.068, 11.446, 0.786], [3.654, 12.179, 5.042], [11.1, 5.755, 12.036], [5.618, 1.719, 4.036], [5.479, 4.281, 6.415], [3.113, 6.62, 4.3], [11.253, 6.768, 6.778], [11.673, 1.132, 11.504], [0.557, 1.909, 6.535], [6.7, 12.019, 6.381], [11.052, 3.213, 4.239], [7.464, 12.538, 1.525], [4.153, 11.112, 10.668], [4.673, 2.281, 0.836], [8.877, 4.388, 7.36], [1.909, 3.603, 11.561]]}}, "structure_relaxed_by_dft": {"cubic_cell_side_angstrom": 12.676, "positions_angstrom": {"Al": [[1.291, 12.252, 11.017], [9.966, 5.742, 4.535], [10.319, 1.672, 6.629], [2.175, 10.212, 0.598], [5.263, 7.378, 2.257], [6.617, 9.686, 1.884], [9.424, 8.216, 10.892], [6.768, 4.355, 0.276], [1.258, 8.626, 2.709], [2.42, 9.393, 5.402], [6.415, 5.575, 8.76], [7.357, 1.966, 6.737], [10.932, 5.483, 9.281], [12.114, 3.516, 1.153], [0.988, 6.538, 10.833], [1.211, 10.261, 8.104]], "Si": [[9.766, 8.329, 5.308], [3.52, 1.239, 10.98], [6.014, 11.601, 3.655], [7.368, 2.541, 2.128], [5.84, 6.121, 11.251], [9.653, 11.829, 6.422], [5.809, 6.343, 4.677], [2.944, 5.248, 6.976], [4.109, 4.796, 0.069], [0.494, 7.669, 4.981], [1.005, 1.926, 3.856], [0.786, 1.892, 9.42], [7.754, 2.77, 9.267], [5.72, 0.416, 11.895], [9.938, 11.695, 2.551], [9.525, 12.308, 12.272], [9.106, 6.958, 8.657], [6.683, 9.332, 7.085], [6.772, 10.945, 8.872], [11.535, 3.983, 6.955], [0.693, 5.513, 0.427], [1.093, 11.864, 6.164], [4.746, 1.424, 6.701], [3.9, 8.475, 9.506], [10.154, 7.256, 1.526], [3.174, 1.243, 2.943], [10.155, 3.373, 12.109]], "Zr": [[9.218, 9.615, 8.007], [4.184, 10.324, 7.656], [2.207, 4.071, 2.266], [2.675, 0.085, 8.361], [7.787, 4.069, 4.532], [3.591, 5.846, 9.772], [11.216, 9.266, 3.183], [5.388, 4.589, 2.737], [7.301, 10.837, 11.488], [10.664, 2.743, 9.351], [9.23, 4.642, 1.761], [9.349, 9.755, 0.774], [8.89, 0.161, 8.965], [8.637, 0.878, 4.268], [11.837, 9.895, 6.136], [8.413, 5.097, 10.724], [11.948, 12.389, 8.277], [5.447, 9.129, 4.796], [1.374, 11.587, 3.33], [6.641, 8.269, 9.688], [7.981, 1.897, 11.816], [1.673, 9.327, 10.679], [4.648, 8.7, 12.259], [11.547, 0.026, 4.489], [12.342, 6.2, 2.739], [10.111, 1.546, 1.644], [2.745, 7.066, 0.798], [10.987, 10.694, 10.698], [0.771, 4.868, 5.3], [5.389, 3.403, 10.677], [7.749, 6.971, 6.338], [1.257, 1.17, 1.029], [8.445, 10.344, 4.351], [11.883, 8.241, 9.258], [3.197, 3.075, 5.14], [5.775, 0.757, 9.142], [4.71, 7.366, 7.097], [7.648, 7.15, 0.304], [8.049, 7.408, 3.234], [3.311, 2.915, 8.59], [1.657, 7.566, 7.553], [0.81, 4.641, 8.657], [3.802, 9.703, 2.862], [4.354, 11.974, 1.349], [12.257, 8.451, 0.13], [12.115, 11.46, 0.754], [3.638, 12.155, 5.074], [11.014, 5.856, 12.032], [5.66, 1.651, 4.061], [5.479, 4.275, 6.569], [3.083, 6.632, 4.283], [11.256, 6.767, 6.798], [11.699, 1.235, 11.56], [0.642, 1.909, 6.615], [6.692, 11.968, 6.335], [11.213, 3.181, 4.156], [7.419, 12.562, 1.502], [4.242, 11.054, 10.627], [4.66, 2.285, 0.862], [8.914, 4.317, 7.353], [1.888, 3.538, 11.581]]}}, "run_times": ["tight r²SCAN relaxation in our DFT code, 6 runs (96 to 104 atoms): 22 to 67 s each on 16 vCPUs (AMD EPYC, Intel Xeon).", "r²SCAN relaxations in our DFT code at a strain of each sign, 24 runs (96 to 104 atoms): 31 to 112 s each on 16 vCPUs (AMD EPYC, Intel Xeon)."]}